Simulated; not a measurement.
{"formula": "W3MoTe4Se4", "space_group": "P3m1", "property": "spin–orbit splittings at the band edges", "method": {"name": "r²SCAN with spin–orbit coupling", "program": "dft", "known_error": "In our tests on 11 semiconductors with no atom heavier than tellurium, r²SCAN's split-off energies were typically 5% under the measured ones (in Carrier and Wei, arXiv:cond-mat/0403409), while its gaps are usually too narrow, and its spin splittings have had only one test against measurement (Sakano et al., arXiv:1205.3005)."}, "notes": ["The bands, and so the gap, were made self-consistent with spin–orbit coupling, with no atom moved.", "The remaining notes are on the crystal's structure and ground state.", "The ground state's two gaps alone don't show whether spin–orbit coupling has inverted the bands.", "With spin–orbit coupling a gap in r²SCAN+rVV10 is usually too narrow, unless the bands are inverted, so it needn't be nearer the real one than the gap without."], "caution": "Some of these results are doubtful; see the notes after them.", "values": {"r²SCAN_gap_without_the_coupling_eV": 0.33, "r²SCAN_gap_with_the_coupling_eV": 0.15, "valence_top_at": "K", "conduction_bottom_at": "K", "valence_spin_splitting_meV": 8, "conduction_spin_splitting_meV": 18}, "structure": {"cell": {"a": 3.415, "c": 27.37}, "sites": [["W", "1a", 0, 0, 0], ["W", "1a", 0, 0, 0.4854], ["W", "1b", "1/3", "2/3", 0.7357], ["Mo", "1b", "1/3", "2/3", 0.2493], ["Te", "1a", 0, 0, 0.6681], ["Te", "1a", 0, 0, 0.8033], ["Te", "1b", "1/3", "2/3", 0.0676], ["Te", "1b", "1/3", "2/3", 0.9324], ["Se", "1a", 0, 0, 0.19], ["Se", "1a", 0, 0, 0.3086], ["Se", "1b", "1/3", "2/3", 0.426], ["Se", "1b", "1/3", "2/3", 0.5449]], "relaxed_in": "r²SCAN+rVV10", "starting_structure": "a calculated one from the Alexandria database"}, "ground_state": {"method": "r²SCAN+rVV10", "program": "dft", "energy_above_hull_meV_per_atom": 61, "magnetic_order": "none"}, "notes_on_the_results": {"notes": ["In so narrow a gap the coupling may have inverted the bands, which this calculation doesn't check.", "Without the coupling, neither edge is a threefold level that lies clear of the other bands, so no split-off energy is given.", "Spins at the valence edge: the band's two branches lie 8.3 meV apart. The edge is a valley away from the k-points at which time reversal makes them meet, so it has no linear coefficient.", "Spins at the conduction edge: the band's two branches lie 18 meV apart, with their spins along [0 0 1]. The edge is a valley away from the k-points at which time reversal makes them meet, so it has no linear coefficient.", "The remaining notes are on the crystal's structure and ground state.", "In r²SCAN+rVV10, a gap as narrow as this crystal's is often half the real one, or less."]}, "run_times": {"this_property": ["r²SCAN single point, 2 runs (12 atoms): 11 s (49 k-points) and 19 s (144 k-points) on 4 vCPUs (Intel Xeon).", "r²SCAN single point with band energies (12 atoms, 144 k-points, bands at 65 k-points): 20 s on 16 vCPUs (Intel Xeon).", "r²SCAN single point with band energies (12 atoms, 144 k-points, bands at 23 k-points): 30 s on 4 vCPUs (Intel Xeon).", "r²SCAN+SOC single point with band energies (12 atoms, 64 k-points, with a search for the band edges over many further k-points): 32 s on 16 vCPUs (Intel Xeon).", "Together these used 18 vCPU-minutes."]}}